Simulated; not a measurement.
{"formula": "CaIrSn", "space_group": "P4/nmm", "property": "optical response and colour of a metal", "method": {"name": "r²SCAN", "program": "dft", "known_error": "In our tests on 21 metals, its reflectance near 633 nm missed the measured one by 4 percentage points in the median, but by 19 to 28 in copper, TiN and AuAl₂, and in an earlier test by 38 in VN."}, "notes": ["The spectrum is that of independent particles, without local fields or spin–orbit coupling. The free electrons' damping isn't calculated, but taken as 0.1 eV. The transitions between bands are smeared by 0.1 eV, and their lifetimes, which would smooth peaks and dips, are left out.", "A reflectance is a flat surface's at normal incidence, and the colour is that of its mirror reflection in daylight. They and ε are means over polarisations. The film is free-standing and has that mean ε, and the sunlight is AM1.5G. The sphere is far smaller than the wavelength, and a value for a range is a mean over photon energy. The dip is the lowest clear local minimum from 390 to 750 nm, and its place is only rough.", "The lowest plasmon is taken as the first energy at which ε₁ rises through zero with an ε₂ under 2, or under 5 if that zero is sharp. The strongest peak of energy loss can lie far higher. Over 8 eV ε₁ often grazes zero, so the plasmon can be many eV wide, and another zero could have counted. Its energy hasn't been tested against measurement."], "values": {"unscreened_plasma_energy_of_free_electrons_eV": 3.35, "least_unscreened_plasma_energy_over_polarisations_eV": 2.87, "polarisation_of_plasmon_and_onset": "across c", "lowest_plasmon_eV": 12.39, "interband_onset_eV": null, "reflectance_percent": {"450 nm": 38, "550 nm": 45, "633 nm": 50, "650 nm": 51}, "permittivity_at_633_nm": {"ε1": 2.0, "ε2": 17}, "dip_in_reflectance": {"wavelength_nm": 440, "reflectance_percent": 38}, "interband_ε2": {"0.5 eV": 13, "0.75 eV": 5.6, "1 eV": 13, "1.25 eV": 21, "1.5 eV": 21, "2 eV": 16, "3 eV": 12, "5 eV": 6.9}, "colour_CIELAB": {"L*": 73, "a*": 0, "b*": 7, "C*": 7}, "sunlight_absorbed_by_an_opaque_piece_percent": 52, "daylight_through_a_10_nm_film_percent": 30, "width_of_hyperbolic_range_eV": 0.0, "absorption_of_a_small_sphere_in_water_um2_per_um3": {"400 to 700 nm": 17, "700 to 1350 nm": 5.0}, "mean_interband_ε2_from_800_to_2500_nm": 14}, "structure": {"origin_choice": 2, "cell": {"a": 4.421, "c": 7.093}, "sites": [["Ca", "2c", 0.25, 0.25, 0.306], ["Ir", "2a", 0.75, 0.25, 0], ["Sn", "2c", 0.25, 0.25, 0.7849]], "relaxed_in": "r²SCAN", "starting_structure": "a calculated one from the Alexandria database"}, "ground_state": {"method": "r²SCAN", "program": "dft", "energy_above_hull_meV_per_atom": 27, "magnetic_order": "none"}, "notes_on_the_results": {"notes": ["The free electrons' plasma energy is 3.35 eV (3.6 across c and 2.9 along c). The plasmon is given for light polarised across c, where the crystal conducts best. That polarisation's ε₁ first rises through zero at 0.69 eV, but with an ε₂ of 6.5 that is too damped to count as a plasmon. The lowest zero that is sharp, or has little loss, is the plasmon at 12.39 eV.", "Up to 8 eV, the mean ε₂ of the transitions between bands has local peaks of 24 at 1.4 eV and 8.3 at 4.7 eV. For light polarised across c, the ε₂ of the transitions between bands is already over 1 at 0.3 eV, the lowest energy that is looked at, so no onset is given. A clear window, in which it stays under 1 just above the plasmon, is looked for only where the plasmon lies under 5 eV.", "At 633 nm, by axis, ε is 4.3 + 21i across c and −2.4 + 8.5i along c. Depending on the polarisation, it reflects 51% across c and 47% along c, a contrast of 5 points by the unrounded values.", "The absorption of a small sphere of it in water has no strong, clear peak between 0.5 and 5 eV, but rises to 67 μm² per μm³ by 5 eV. The sphere's plasmon needs ε₁ near −3.5 and a small ε₂.", "From 3.05 eV to 4.47 eV, ε₁ is negative for one polarisation and positive for another, and that is the widest of several such stretches. But to count as hyperbolic it has to be larger in size than ε₂ in both, and no such range is 0.05 eV wide. Within that stretch it comes nearest at 3.60 eV, where ε is −5.4 + 7.5i across c and 7.1 + 6.4i along c.", "The remaining notes are on the crystal's structure and ground state.", "Another structure of this formula, one from OQMD in space group Pnma, lies 26 meV per atom below the crystal."]}, "run_times": {"this_property": ["r²SCAN single point with independent-particle optics (6 atoms, 400 k-points, 100-point k-mesh for the optics, 102 bands, k·p interpolation between the k-points): 1.8 min on 4 vCPUs (Intel Xeon)."]}}